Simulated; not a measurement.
{"formula": "CsGaS3", "space_group": "P2_1/c", "property": "large polarons", "method": {"name": "r²SCAN+rVV10, by Fröhlich's model and Feynman's solution of it, from the band masses, the Born charges and the vibrations at Γ, with the response to a field in r²SCAN", "program": "dft", "known_error": "In our tests on six simple semiconductors and halides, the electrons' coupling lay within 20% of the value that follows from measurements in five (listed by Devreese, arXiv:cond-mat/0004497) and was half of it in CuCl (whose measured phonon we took from memory), and holes, edges of d or f bands and compounds of Pb, Bi or Po weren't tested."}, "notes": ["Masses are in electron masses, at the polar phonons' energy from each band edge, and α is the Fröhlich coupling. The model leaves out short-range forces, which can trap a carrier whatever its α.", "Here k is in the reciprocal vectors of the cell that is given.", "The remaining notes are on the crystal's structure and ground state.", "The gap in r²SCAN+rVV10 is typically 20 to 30% too narrow, by our tests."], "caution": "Some of these results are doubtful; see the notes after them.", "values": {"electron_frohlich_coupling": null, "electron_polaron_binding_meV": null, "electron_polaron_mass_m_e": null, "hole_frohlich_coupling": null, "hole_polaron_binding_meV": null, "hole_polaron_mass_m_e": null, "mean_longitudinal_polar_phonon_meV": null}, "structure": {"cell": {"a": 7.489, "b": 12.443, "c": 6.373, "beta": 107.95}, "sites": [["Cs", "4e", 0.2444, 0.0829, 0.2112], ["Ga", "4e", 0.3136, 0.7278, 0.3623], ["S", "4e", 0.0554, 0.6733, 0.8678], ["S", "4e", 0.1977, 0.5818, 0.1453], ["S", "4e", 0.4882, 0.6724, 0.6992]], "relaxed_in": "r²SCAN+rVV10", "starting_structure": "a calculated one from the Materials Project"}, "ground_state": {"method": "r²SCAN+rVV10", "program": "dft", "energy_above_hull_meV_per_atom": 13, "magnetic_order": "none"}, "notes_on_the_results": {"notes": ["A polar vibration is so soft that the coupling depends on small errors in the forces. The lowest polar one lies at 31 cm⁻¹, and its kinetic energy is 90% Cs. Adding (2.5 meV)² to the square of each vibration's energy changes the coupling by more than our limit of 8%.", "ε∞ is 3.90 and ε₀ is 7.44, and 1/ε∞ − 1/ε₀, as a mean over directions, is 0.120. The longitudinal polar modes that screen most lie between 6 and 46 meV. One mean stands for them only roughly. Of all this, only ε∞ counts as a value.", "Electrons, at a point near k = (0.11, 0, 0.24): the conductivity mass is 1.1, and α uses ⟨√m⟩² = 1.1. Summed over the polar modes, α is 3.90, and with a mean phonon of 16 meV the length √(ħ/2mω) is 14.7 Å. The polaron is bound by 67.0 meV, and its mass is 2.6. Another valley at a point near k = (0.3, 0, −0.19), 0.07 eV further from the gap, is left out. None of these numbers for the electrons counts as a value, since they rest on that soft vibration.", "Holes, at a point near k = (0.03, 0, −0.16): the conductivity mass is 2.0, and α uses ⟨√m⟩² = 2.1. Summed over the polar modes, α is 5.36, and with a mean phonon of 16 meV the length √(ħ/2mω) is 10.5 Å. The polaron is bound by 95.8 meV, and its mass is 11. With the band's anisotropy, the coupling is taken to add to the polaron's mass as α = 5.64 would in a round band. The polaron's mass is unsure, since at so strong a coupling it rises steeply with any error in α, and the carrier may trap itself. None of these numbers for the holes counts as a value, since they rest on that soft vibration."]}, "run_times": {"this_property": ["r²SCAN+rVV10 finite-difference Γ-point phonons with their ground state (20 atoms, 40 k-points): 2.9 min on 16 vCPUs (AMD EPYC).", "r²SCAN DFPT permittivity and Born charges with their ground state (20 atoms, 40 k-points, further k-points of its own for the field's response): 30 s on 16 vCPUs (AMD EPYC).", "r²SCAN+rVV10 single point with band energies, 5 runs (20 atoms, 20 k-points): from 8 s (bands at 11 k-points) to 35 s (bands at 196 k-points) on 16 vCPUs (AMD EPYC), summing to 94 s.", "Together these used 79 vCPU-minutes."]}}